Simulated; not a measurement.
{"formula": "La2ZrPd9", "space_group": "P4/mmm", "property": "electron–phonon coupling and superconductivity", "method": {"name": "Harmonic phonons and their coupling to the electrons by linear response in r²SCAN, without spin–orbit coupling, and then the isotropic Eliashberg equations, with an assumed μ* of 0.13, the conventional value (arXiv:cond-mat/9604124), which we take at the phonons' root mean square energy", "program": "dft", "known_error": "In our tests on 39 superconductors it gave 0.3 to 5.5 times the measured transition temperature, and typically 1.3 times, on 20 its λ was typically 1.5 times the value inferred from experiment, and a few metals that hardly superconduct, or don't, got transitions of up to 12 K."}, "notes": ["The mesh of phonons stands for a supercell 12 Å wide. The electrons' smearing of 0.4 eV, with which the phonons were calculated, can hide a weak charge-density wave. For the sums over the Fermi surface, the phonons and their coupling were interpolated onto a much denser mesh.", "A transition temperature of zero means that none was found down to 0.1 K."], "caution": "Some of these results are doubtful; see the notes after them.", "values": {"electron_phonon_coupling_lambda": 0.13, "lambda_by_the_element_that_moves": {"La": 0.03, "Zr": 0.01, "Pd": 0.09}, "three_lowest_branches_share_of_lambda_percent": 14, "most_strongly_coupled_share_of_the_zone_that_gives_half_of_lambda_percent": 34, "superconducting_temperature_K": 0.0, "superconducting_temperature_at_other_mu_star_K": {"0.10": 0, "0.16": 0}, "superconducting_temperature_anisotropic_K": 0.0, "sommerfeld_coefficient_with_phonon_enhancement_mJ_per_K2_per_mol_of_formula_units": 7.7, "states_of_both_spins_at_fermi_level_per_eV_per_atom": 0.24, "plasma_energy_eV": 3.9, "root_mean_square_fermi_speed_1e6_m_per_s": 0.65, "coupling_weighted_logarithmic_mean_phonon_energy_meV": 13, "coupling_weighted_root_mean_square_phonon_energy_meV": 15, "lambda_times_mean_square_phonon_energy_meV2": 30, "phonon_energy_below_which_half_of_lambda_lies_meV": 14, "highest_phonon_energy_meV": 25}, "structure": {"cell": {"a": 4.13, "c": 12.417}, "sites": [["La", "2g", 0, 0, 0.3301], ["Zr", "1a", 0, 0, 0], ["Pd", "1c", 0.5, 0.5, 0], ["Pd", "2e", 0, 0.5, 0.5], ["Pd", "2h", 0.5, 0.5, 0.3262], ["Pd", "4i", 0, 0.5, 0.1526]], "relaxed_in": "r²SCAN", "starting_structure": "a calculated one from the Alexandria database"}, "ground_state": {"method": "r²SCAN", "program": "dft", "energy_above_hull_meV_per_atom": 4, "magnetic_order": "none"}, "notes_on_the_results": {"notes": ["The density of states is averaged over much less than 0.1 eV, and a mean over that range differs from it.", "With an eighth of the points on the mesh for the Fermi surface, λ comes out 2% higher. The full mesh's density of states is within 3% of the converged one. The phonons' own mesh wasn't refined. The phonons were calculated directly at none of the wavevectors that would double the primitive cell, so an instability there could be missed."]}, "run_times": {"this_property": ["r²SCAN single point, 2 runs (12 atoms): 11 s (50 k-points) and 61 s (432 k-points) on 4 vCPUs (Intel Xeon).", "r²SCAN relaxation (12 atoms, 243 k-points, 2 steps): 4 s on 16 vCPUs (AMD EPYC).", "r²SCAN DFPT electron–phonon coupling with its ground state, Boltzmann resistivity and Eliashberg equations (12 atoms, 243 k-points, 9-point q-mesh, 4,608-point fine k- and q-mesh): 18 min on 60 vCPUs (Intel Xeon).", "Together these used 18 vCPU-hours."]}}